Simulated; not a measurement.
{"formula": "Y2NiGe6", "space_group": "Cmmm", "property": "Bader charges", "method": {"name": "r²SCAN, with Bader's analysis of the density", "program": "our DFT code", "known_error": "In our tests on over 100 crystals, our DFT code's and VASP's mean charges of an element differed by 0.01 e in the median, and by about 0.3 e at most, in perchlorates, where our DFT code's match a calculation with all the electrons."}, "notes": ["Sites are numbered by element in the order of the structure's list, and are given only where an element's atoms differ by 0.05 e or more.", "A Bader charge is not an oxidation state: in a salt it's usually smaller, and in an alloy it also counts how the atoms share the space.", "Our own script averages the atoms' charges, and gives any maximum of the density on a bond between two like atoms of a non-metal or metalloid to those atoms.", "Electrons between the atoms, as in an electride, count as an atom's unless the density has a maximum there."], "caution": "The crystal's structure or ground state is in some doubt; see the notes after the results.", "values": {"mean_charges_e": {"Y": 1.63, "Ni": -0.37, "Ge": -0.48}, "charges_of_unlike_sites_e": {"Ge1": -0.21, "Ge2": -0.2, "Ge3": -1.03}, "mean_basin_volumes_Å3": {"Y": 15.6, "Ni": 12.5, "Ge": 21.6}}, "structure": {"cell": {"a": 3.932, "b": 21.689, "c": 4.059}, "sites": [["Y", "4i", 0, 0.1714, 0], ["Ni", "2c", 0.5, 0, 0.5], ["Ge", "4i", 0, 0.4365, 0], ["Ge", "4j", 0, 0.0655, 0.5], ["Ge", "4j", 0, 0.2871, 0.5]], "relaxed_in": "r²SCAN", "starting_structure": "a calculated one from the Open Quantum Materials Database"}, "ground_state": {"method": "r²SCAN", "program": "our DFT code", "energy_above_hull_meV_per_atom": 58, "magnetic_order": "none"}, "notes_on_the_results": {"notes": ["The remaining notes are on the crystal's structure and ground state.", "Another structure of this formula, one from the Materials Project in space group Amm2, lies 34 meV per atom below the crystal."]}, "run_times": {"this_property": ["Our DFT code, r²SCAN single point with Bader charges (9 atoms, 560 k-points): 37 s on 4 vCPUs (Intel Xeon)."]}}